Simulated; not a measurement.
{"formula": "La2IrAuZn4", "space_group": "Amm2", "property": "electric field gradients and quadrupole couplings", "method": {"name": "r²SCAN", "program": "dft", "known_error": "These runs use's own PAW data, which differ from the ground state's."}, "notes": ["The gradients are for atoms at rest. Vzz is the tensor's principal value of largest size. A coupling is the size of eQVzz/h, for the isotope's tabulated quadrupole moment Q (Stone, IAEA, INDC(NDS)-0833, 2021). A site's number counts its element's sites in the structure's order.", "Spin–orbit coupling is left out, which can move the gradients at and beside Ir and Au. In our tests it moved some heavy elements' by next to nothing, and Bi's in Bi₂Se₃ by over half."], "structure": {"cell": {"a": 7.248, "b": 4.417, "c": 10.046}, "sites": [["La", "2a", 0, 0, 0], ["La", "2b", 0.5, 0, 0.1491], ["Ir", "2a", 0, 0, 0.2774], ["Au", "2b", 0.5, 0, 0.8585], ["Zn", "4c", 0.185, 0, 0.7106], ["Zn", "4c", 0.3012, 0, 0.4295]], "relaxed_in": "r²SCAN", "starting_structure": "a calculated one from the Open Quantum Materials Database"}, "values": {"sites": {"La1": {"Vzz_1e21_V_per_m2": 8.28, "asymmetry": 0.25, "isotope": "139La", "quadrupole_coupling_size_MHz": 41.2, "highest_NQR_line_MHz": 8.78}, "La2": {"Vzz_1e21_V_per_m2": 6.09, "asymmetry": 0.46, "isotope": "139La", "quadrupole_coupling_size_MHz": 30.3, "highest_NQR_line_MHz": 6.36}, "Ir": {"Vzz_1e21_V_per_m2": 37.9, "asymmetry": 0.28, "isotope": "191Ir", "quadrupole_coupling_size_MHz": 748, "highest_NQR_line_MHz": 379}, "Au": {"Vzz_1e21_V_per_m2": 29.0, "asymmetry": 0.04, "Vzz_axis": "along c (towards a neighbouring La)", "isotope": "197Au", "quadrupole_coupling_size_MHz": 383, "highest_NQR_line_MHz": 192}, "Zn1": {"Vzz_1e21_V_per_m2": 4.45, "asymmetry": 0.25, "isotope": "67Zn", "quadrupole_coupling_size_MHz": 13.1, "highest_NQR_line_MHz": 3.89}, "Zn2": {"Vzz_1e21_V_per_m2": -3.17, "asymmetry": 0.51, "isotope": "67Zn", "quadrupole_coupling_size_MHz": 9.36, "highest_NQR_line_MHz": 2.68}}}, "ground_state": {"method": "r²SCAN", "program": "dft", "energy_above_hull_meV_per_atom": 35, "magnetic_order": "none"}, "notes_on_the_results": {"notes": ["By Löwdin's projections in the DFT code, Au's d orbitals hold 9.64 electrons, and dxy + dx²−y² − (dxz + dyz)/2 − dz² is +0.05, with z along the axis of Vzz. These counts move charge from anions to cations, so they compare only between sites with like neighbours, and to about 0.03 electron. A positive imbalance makes Vzz more positive, but uneven p orbitals, which aren't counted, often outweigh it.", "The gradient at Au is less sure than the known error says. Those of linear gold(I) were 11 to 38% too small, and those of square-planar gold(III) up to 1.9 mm/s off, most of all where the measured one is near zero.", "The gradient at Ir is less sure than the known error says.", "At La1, La2, Ir, Zn1 and Zn2, a coarser mesh of k-points may change the gradient by up to a quarter, or by 0.04 × 10²¹ V/m² where it is small."]}, "run_times": {"this_property": ["r²SCAN single point with electric field gradients (8 atoms, 2,700 k-points): 3.1 min on 4 vCPUs (Intel Xeon).", "r²SCAN single point with electric field gradients on a coarser k-mesh as a check (8 atoms, 1,344 k-points): 58 s on 4 vCPUs (Intel Xeon).", "r²SCAN single point (8 atoms, 576 k-points): 56 s on 4 vCPUs (AMD EPYC).", "Together these used 20 vCPU-minutes."]}}